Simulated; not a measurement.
{"formula": "Yb2GeS4", "space_group": "P2_1/m", "property": "a calculation that gave no result", "of": {"calculation": "an absorption spectrum with spin–orbit coupling", "settings": {"gap": "HSE06", "wavelength": 589, "thickness": 500}}, "method": {"name": "an absorption spectrum with spin–orbit coupling, for the crystal as relaxed in r²SCAN", "program": "dft"}, "notes": ["The remaining notes are on the crystal's structure and ground state.", "A real form can lie above another if it is made at high pressure or temperature. DFT can also misrank two forms, as r²SCAN puts rutile above anatase, and hcp Co above bcc.", "r²SCAN binds trivalent Yb too weakly, by about 0.6 eV for each Yb atom beyond its usual error, and divalent YbCl₂ by 0.4, in our tests against measurement. It also puts Yb's filled 4f levels too high, which narrows the gap of a compound of divalent Yb or closes it.", "The ground state's two gaps alone don't show whether spin–orbit coupling has inverted the bands."], "caution": "The crystal's structure or ground state is in some doubt; see the notes after the results.", "structure": {"cell": {"a": 6.497, "b": 6.621, "c": 7.613, "beta": 107.28}, "sites": [["Yb", "2e", 0.2215, 0.25, 0.0563], ["Yb", "2e", 0.2389, 0.25, 0.5584], ["Ge", "2e", 0.7528, 0.25, 0.1905], ["S", "2e", 0.5626, 0.25, 0.3871], ["S", "2e", 0.5646, 0.25, 0.897], ["S", "4f", 0.0088, 0.0023, 0.7487]], "relaxed_in": "r²SCAN", "starting_structure": "a calculated one from the Materials Project"}, "ground_state": {"method": "r²SCAN", "program": "dft", "energy_above_hull_meV_per_atom": 112, "magnetic_order": "none"}, "notes_on_the_results": {"notes": ["With spin–orbit coupling r²SCAN's bands have no gap, against 0.10 eV without it, and a metal's spectrum with the coupling hasn't been set up here.", "The remaining notes are on the crystal's structure and ground state.", "Another structure of this formula, one built by analogy with a form of Ca₂GeS₄, in space group Pnma, lies 103 meV per atom below the crystal.", "In r²SCAN, a gap as narrow as this crystal's is often half the real one, or less."]}, "run_times": {"this_calculation": ["r²SCAN single point, 2 runs (14 atoms): 23 s (30 k-points) and 55 s (120 k-points) on 4 vCPUs (AMD EPYC).", "r²SCAN+SOC single point with band energies (14 atoms, 48 k-points, with a search for the band edges over many further k-points): 7.7 min on 16 vCPUs (AMD EPYC).", "Together these used 2.1 vCPU-hours."]}}